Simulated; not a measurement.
{"formula": "Tl3PS4", "space_group": "Pnma", "property": "the gap and the moments in a hybrid functional", "method": {"name": "a hybrid functional, starting from the crystal as relaxed in r²SCAN+rVV10", "program": "dft", "settings": {"hybrid": "r2SCANh"}, "run_in": "r²SCANh", "as_run": ["The DFT code calculated the crystal as relaxed in r²SCAN+rVV10, with no atom moved, in r²SCANh, which has 10% exact exchange at every range, with the rest of exchange and correlation from r²SCAN."], "in_general": "Bands and any moments are made self-consistent in the hybrid from the ground state's magnetic order, with atoms held and without spin–orbit coupling. The less a crystal screens, the more exact exchange it needs. In our tests against 125 nonmagnetic solids' measured gaps, HSE06 was mostly nearer where PBE0 gave under 5 eV, which averaged 0.5 too wide. PBE0 was nearer above. Beyond 6.5 eV both fell short. The DFT code gives the levels and the moments, and our own scripts find the band edges among them.", "caveats": ["Spin–orbit coupling, which is left out, may narrow this gap. In our tests on 202 insulators with thallium, pooled over methods from PBE and r²SCAN to hybrids and G₀W₀, it took 0.15 eV off the gap in the median, and up to 1.0."]}, "notes": ["The DFT code calculated the crystal as relaxed in r²SCAN+rVV10, with no atom moved, in r²SCANh, which has 10% exact exchange at every range, with the rest of exchange and correlation from r²SCAN."], "structure": {"cell": {"a": 8.758, "b": 10.754, "c": 8.992}, "sites": [["Tl", "4c", 0.1172, 0.25, 0.1114], ["Tl", "8d", 0.0571, 0.5474, 0.3029], ["P", "4c", 0.2222, 0.25, 0.5284], ["S", "4c", 0.0068, 0.25, 0.4396], ["S", "4c", 0.2003, 0.25, 0.7576], ["S", "8d", 0.161, 0.5939, 0.9659]], "relaxed_in": "r²SCAN+rVV10", "starting_structure": "a measured one from the Crystallography Open Database"}, "values": {"band_gap_by_r²SCANh_in_eV": 2.74}, "notes_on_the_results": {"notes": ["Band gap (r²SCANh): 2.74 eV, direct, at a point near k = (0, 0, 0.17). The valence bands are as high at Γ, to within 0.01 eV. The conduction bands are as low at a point near k = (0, 0.22, 0), to within 0.01 eV. Spin–orbit coupling, which is left out, may narrow this gap. In our tests on 202 insulators with thallium, pooled over methods from PBE and r²SCAN to hybrids and G₀W₀, it took 0.15 eV off the gap in the median, and up to 1.0. r²SCAN+rVV10's own gap is 2.20 eV, and direct. Here k is in the reciprocal axes of the conventional cell."]}, "run_times": {"this_calculation": ["r²SCANh single point with band energies (32 atoms, 8 k-points, bands at 7 k-points): 39 s on 32 vCPUs (AMD EPYC)."]}}